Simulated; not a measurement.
{"formula": "MnPt14Ga", "space_group": "Amm2", "property": "relaxed structure and formation energy", "method": {"name": "r²SCAN", "program": "our DFT code", "known_error": "On magnetic metals in our tests, it missed measured formation enthalpies by 0.08 eV per atom and volumes by 2% on average. Its competing phases and elements may have used any of our builds. Put on one zero, their energies agreed within 0.13 meV per atom in nine of ten, but about one magnetic run in fifty ended in another state."}, "notes": ["A learned potential took the relaxation's first steps, and DFT finished it. No distortion of lower symmetry was looked for, except any that an order of spins or orbitals brings, so the crystal may be unstable against one.", "The values with spin–orbit coupling rest on a further run, with no atom moved and the spins started along c. All the others leave it out. In our tests on six compounds, our DFT code and VASP differed by 0.01 eV per atom on average in the coupling's effect on the formation energy.", "The hull is built from a list of measured and predicted phases of these elements, in the same method. Most of those were relaxed by a learned potential and then loosely by DFT, which in a few left the potential's cell as it was.", "In our tests the cohesive energies of 22 transition metals missed by 0.4 eV per atom on average, and a compound carries its elements' errors in proportion.", "The states at the Fermi level are averaged over about 0.1 eV.", "A label such as Pt1 counts that element's sites, in the structure's order.", "The formation energy is relative to antiferromagnetic δ-Mn (lower in r²SCAN than its usual form), fcc Pt and α-Ga.", "Our list of phases has no other structure of this formula, so none was compared.", "r²SCAN can give a metal moments that are too large, or that the real one lacks, and can choose the wrong order."], "caution": "Some of these results are doubtful; see the notes after them.", "structure": {"cell": {"a": 9.365, "b": 5.495, "c": 9.492}, "sites": [["Mn", "2a", 0, 0, 0], ["Pt", "2b", 0.5, 0, 0.0753], ["Pt", "2b", 0.5, 0, 0.5761], ["Pt", "4c", 0.2468, 0, 0.8117], ["Pt", "4c", 0.2489, 0, 0.3093], ["Pt", "4d", 0, 0.2479, 0.2569], ["Pt", "4e", 0.5, 0.2501, 0.3269], ["Pt", "8f", 0.2362, 0.2481, 0.5606], ["Ga", "2a", 0, 0, 0.5014]], "relaxed_in": "r²SCAN", "before_relaxation": {"source": "a calculated one from the Alexandria database", "space_group": "Amm2", "cell": {"a": 9.238, "b": 5.6, "c": 9.621}, "sites": [["Mn", "2a", 0, 0, 0], ["Pt", "2b", 0.5, 0, 0.1495], ["Pt", "2b", 0.5, 0, 0.6508], ["Pt", "4c", 0.2465, 0, 0.8281], ["Pt", "4c", 0.2493, 0, 0.3259], ["Pt", "4d", 0, 0.2484, 0.2572], ["Pt", "4e", 0.5, 0.2498, 0.4011], ["Pt", "8f", 0.2374, 0.2489, 0.5753], ["Ga", "2a", 0, 0, 0.5031]]}}, "values": {"formation_energy_eV_per_atom": -0.195, "energy_above_hull_meV_per_atom": 61, "cohesive_energy_eV_per_atom": 5.54, "band_gap_eV": 0.0, "states_at_fermi_level_per_eV_per_atom": 0.93, "unenhanced_sommerfeld_coefficient_mJ_per_K2_per_mol_of_atoms": 2.18, "density_g_per_cm3": 19.42, "volume_Å3_per_atom": 15.26, "magnetic_order": "antiferromagnetic", "kind_of_order_is_decided_in_this_method": true, "net_moment_μB_per_formula_unit": 0.0, "formation_energy_with_spin_orbit_eV_per_atom": -0.178, "band_gap_with_spin_orbit_eV": 0.0, "states_at_fermi_level_with_spin_orbit_per_eV_per_atom": 0.91, "dimensions_of_bonding": 3, "is_polar": true, "nearest_neighbours_Å": {"Pt–Ga": 2.66, "Mn–Pt": 2.67, "Pt–Pt": 2.72}, "neighbours": {"Mn": "10 Pt at 2.67 to 2.92 Å and 2 Ga at 2.75 Å [anticuboctahedron]", "Pt1 and Pt2": "12 Pt (10 at 2.73 to 2.84 and 2 at 3.23 to 3.26 Å)", "Pt3": "11 Pt (6 at 2.74, 4 at 2.75 and 1 at 3.26 Å) and 1 Mn at 2.92 Å", "Pt4": "11 Pt (10 at 2.73 to 2.75 and 1 at 3.23 Å) and 1 Ga at 2.96 Å", "Pt5": "2 Ga at 2.69 and 2.79 Å, 2 Mn at 2.69 and 2.79 Å and 8 Pt at 2.72 to 2.89 Å [anticuboctahedron]", "Pt6": "10 Pt at 2.73 to 2.76 Å", "Pt7": "1 Ga at 2.66 Å, 1 Mn at 2.67 Å and 9 Pt at 2.73 to 2.89 Å", "Ga": "10 Pt at 2.66 to 2.96 Å and 2 Mn at 2.75 Å [anticuboctahedron]"}, "lowest_mixture_of_other_formulas": [{"formula": "MnPt8", "space_group": "I4/mmm", "share_of_atoms": 0.562, "formation_energy_eV_per_atom": -0.241, "structure_is_by_analogy": true}, {"formula": "Pt3Ga", "space_group": "P4/mbm", "share_of_atoms": 0.25, "formation_energy_eV_per_atom": -0.48, "structure_is_from": "the Materials Project"}, {"formula": "Pt", "share_of_atoms": 0.188}], "energy_above_that_mixture_meV_per_atom": 61}, "notes_on_the_results": {"notes": ["The crystal's relaxation moved far from the starting structure."]}, "run_times": {"relaxation_and_ground_state": ["The learned potential PET-OMat, first guess at the structure, which DFT may not use (16 atoms): 9 s on 4 vCPUs (AMD EPYC).", "Our DFT code, r²SCAN single point (16 atoms, 48 k-points, spin-polarised): 45 s on 4 vCPUs (Intel Xeon).", "Our DFT code, r²SCAN single point, 9 runs (spin-polarised): from 21 s (16 atoms, 144 k-points, light settings) to 2.2 min (32 atoms, 64 k-points, light settings) on 16 vCPUs (Intel Xeon), summing to 11 min.", "Our DFT code, r²SCAN relaxation, 3 runs (spin-polarised): from 91 s (16 atoms, 180 k-points, 9 steps) to 2.2 min (32 atoms, 320 k-points, 3 steps) on 16 vCPUs (Intel Xeon), summing to 5.7 min.", "Our DFT code, r²SCAN single point with band energies (32 atoms, 320 k-points, bands at 111 k-points, spin-polarised): 4.0 min on 16 vCPUs (Intel Xeon).", "Our DFT code, r²SCAN single point with density of states (32 atoms, 54 k-points, 432-point k-mesh for the density of states, spin-polarised): 2.2 min on 16 vCPUs (AMD EPYC).", "Our DFT code, r²SCAN+SOC single point with density of states (32 atoms, 54 k-points, 432-point k-mesh for the density of states): 7.8 min on 16 vCPUs (Intel Xeon).", "Together these used 8.1 vCPU-hours."]}}